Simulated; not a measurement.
{"formula": "HfTiIr6", "space_group": "P4/mmm", "property": "Mössbauer parameters", "of": {"nucleus": "193Ir"}, "method": {"name": "r²SCAN", "program": "dft", "known_error": "These runs use's own PAW data, which differ from the ground state's."}, "notes": ["Spin–orbit coupling is left out, which can move the gradients at and beside Hf and Ir. In our tests it moved some heavy elements' by next to nothing, and Bi's in Bi₂Se₃ by over half."], "caution": "Some of these results are doubtful; see the notes after them.", "values": {"sites": {"Ir1": {"isomer_shift_mm_per_s": 0.64, "quadrupole_splitting_mm_per_s": -0.56, "Vzz_1e21_V_per_m2": -3.36, "asymmetry": 0.7, "Vzz_axis": "along c"}, "Ir2": {"isomer_shift_mm_per_s": 0.66, "quadrupole_splitting_mm_per_s": -0.57, "Vzz_1e21_V_per_m2": -3.68, "asymmetry": 0.02, "Vzz_axis": "at right angles to c"}}, "mean_isomer_shift_mm_per_s": 0.65}, "structure": {"cell": {"a": 5.521, "c": 3.886}, "sites": [["Hf", "1a", 0, 0, 0], ["Ti", "1c", 0.5, 0.5, 0], ["Ir", "2f", 0, 0.5, 0], ["Ir", "4k", 0.2563, 0.2563, 0.5]], "relaxed_in": "r²SCAN", "starting_structure": "a calculated one from the Alexandria database"}, "ground_state": {"method": "r²SCAN", "program": "dft", "energy_above_hull_meV_per_atom": 8, "magnetic_order": "none"}, "notes_on_the_results": {"notes": ["The parameters are for atoms at rest. Velocities are for the γ ray of 73 keV. The splitting has the sign of eQVzz, for the ground level's tabulated quadrupole moment Q of +751 mb (Stone, IAEA, INDC(NDS)-0833, 2021). A site's number counts its element's sites in the structure's order.", "At Ir2, a coarser mesh of k-points changes the quadrupole splitting by 0.04 mm/s.", "By Löwdin's projections in the DFT code, Ir1's d orbitals hold 7.91 electrons, and dxy + dx²−y² − (dxz + dyz)/2 − dz² is +0.10, with z along the axis of Vzz; Ir2's d orbitals hold 7.91 electrons, and dxy + dx²−y² − (dxz + dyz)/2 − dz² is +0.10, with z along the axis of Vzz. These counts move charge from anions to cations, so they compare only between sites with like neighbours, and to about 0.03 electron. A positive imbalance makes Vzz more positive, but uneven p orbitals, which aren't counted, often outweigh it.", "The isomer shift is against Ir metal, from the density at the nucleus by a straight line that is fitted to the measured shifts of 7 sites. So few sites make the known error itself unsure, and five of them are complex ions, which we calculated in salts of our own choice."]}, "run_times": {"this_property": ["r²SCAN single point with electric field gradients (8 atoms, 3,328 k-points): 3.0 min on 4 vCPUs (Intel Xeon).", "r²SCAN single point with electric field gradients on a coarser k-mesh as a check (8 atoms, 1,568 k-points): 40 s on 4 vCPUs (Intel Xeon).", "r²SCAN single point (8 atoms, 784 k-points): 38 s on 4 vCPUs (Intel Xeon).", "Together these used 17 vCPU-minutes."]}}